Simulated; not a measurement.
{"formula": "HfS3", "space_group": "P2_1/m", "property": "electric field gradients and quadrupole couplings", "method": {"name": "r²SCAN+rVV10", "program": "dft", "known_error": "In our tests on 74 crystals, 83 quadrupole couplings of various elements lay typically 10% from the measured ones, and within 25% four times in five, though small ones can be far off."}, "notes": ["The gradients are for atoms at rest. Vzz is the tensor's principal value of largest size. A coupling is the size of eQVzz/h, for the isotope's tabulated quadrupole moment Q (Stone, IAEA, INDC(NDS)-0833, 2021). A site's number counts its element's sites in the structure's order.", "Spin–orbit coupling is left out, which can move the gradients at and beside Hf. In our tests it moved some heavy elements' by next to nothing, and Bi's in Bi₂Se₃ by over half.", "The remaining notes are on the crystal's structure and ground state.", "The gap in r²SCAN+rVV10 is typically 20 to 30% too narrow, by our tests."], "values": {"sites": {"Hf": {"Vzz_1e21_V_per_m2": -2.72, "asymmetry": 0.05, "isotope": "177Hf", "quadrupole_coupling_size_MHz": 221, "highest_NQR_line_MHz": 47.4}, "S1": {"Vzz_1e21_V_per_m2": 23.0, "asymmetry": 0.12, "Vzz_axis": "towards a neighbouring S", "isotope": "33S", "quadrupole_coupling_size_MHz": 38.6, "highest_NQR_line_MHz": 19.4}, "S2": {"Vzz_1e21_V_per_m2": 23.2, "asymmetry": 0.11, "Vzz_axis": "towards a neighbouring S", "isotope": "33S", "quadrupole_coupling_size_MHz": 38.9, "highest_NQR_line_MHz": 19.5}, "S3": {"Vzz_1e21_V_per_m2": -1.85, "asymmetry": 0.6, "Vzz_axis": "along b", "isotope": "33S", "quadrupole_coupling_size_MHz": 3.11, "highest_NQR_line_MHz": 1.64}}}, "structure": {"cell": {"a": 5.104, "b": 3.596, "c": 8.987, "beta": 97.43}, "sites": [["Hf", "2e", 0.2149, 0.25, 0.3453], ["S", "2e", 0.0302, 0.25, 0.8277], ["S", "2e", 0.6233, 0.25, 0.8301], ["S", "2e", 0.7377, 0.25, 0.4466]], "relaxed_in": "r²SCAN+rVV10", "starting_structure": "a calculated one from the Materials Project"}, "ground_state": {"method": "r²SCAN+rVV10", "program": "dft", "energy_above_hull_meV_per_atom": 0, "magnetic_order": "none"}, "notes_on_the_results": {"notes": ["By Löwdin's projections, S1's p orbital along the axis of Vzz holds 1.06 electrons, and the two across it 1.62 each on average; S2's p orbital along the axis of Vzz holds 1.05 electrons, and the two across it 1.62 each on average; S3's p orbital along the axis of Vzz holds 1.58 electrons, and the two across it 1.55 each on average. These counts move charge from anions to cations, so they compare only between sites with like neighbours, and to about 0.03 electron. They can explain a change of tens of percent in a gradient, but no smaller one."]}, "run_times": {"this_property": ["r²SCAN+rVV10 single point with electric field gradients (8 atoms, 252 k-points): 19 s on 4 vCPUs (Intel Xeon).", "r²SCAN+rVV10 single point (8 atoms, 252 k-points): 13 s on 4 vCPUs (AMD EPYC).", "Together these used 2.1 vCPU-minutes."]}}